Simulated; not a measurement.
{"formula": "Rb2CuBrF6", "space_group": "I4/mmm", "property": "electric field gradients and quadrupole couplings", "method": {"name": "r²SCAN", "program": "dft", "known_error": "In our tests on 74 crystals, 83 quadrupole couplings of various elements lay typically 10% from the measured ones, and within 25% four times in five, though small ones can be far off."}, "notes": ["The gradients are for atoms at rest. Vzz is the tensor's principal value of largest size. A coupling is the size of eQVzz/h, for the isotope's tabulated quadrupole moment Q (Stone, IAEA, INDC(NDS)-0833, 2021). A site's number counts its element's sites in the structure's order.", "The remaining notes are on the crystal's structure and ground state.", "r²SCAN puts Cu's and Ag's filled d levels too high, so such a compound's gap is typically 1 to 2 eV too narrow, and can close."], "values": {"sites": {"Rb": {"Vzz_1e21_V_per_m2": 0.141, "asymmetry": 0.0, "isotope": "87Rb", "quadrupole_coupling_size_MHz": 0.456, "highest_NQR_line_MHz": 0.228}, "Cu": {"Vzz_1e21_V_per_m2": -22.2, "asymmetry": 0.0, "Vzz_axis": "along c", "isotope": "63Cu", "quadrupole_coupling_size_MHz": 118, "highest_NQR_line_MHz": 59.1}, "Br": {"Vzz_1e21_V_per_m2": 143, "asymmetry": 0.0, "isotope": "79Br", "quadrupole_coupling_size_MHz": 1068, "highest_NQR_line_MHz": 534}, "F1": {"Vzz_1e21_V_per_m2": 19.8, "asymmetry": 0.0}, "F2": {"Vzz_1e21_V_per_m2": 17.6, "asymmetry": 0.1}}}, "structure": {"cell": {"a": 6.524, "c": 8.53}, "sites": [["Rb", "4d", 0, 0.5, 0.25], ["Cu", "2a", 0, 0, 0], ["Br", "2b", 0, 0, 0.5], ["F", "4e", 0, 0, 0.2699], ["F", "8h", 0.1928, 0.1928, 0]], "relaxed_in": "r²SCAN", "starting_structure": "a calculated one from the Alexandria database"}, "ground_state": {"method": "r²SCAN", "program": "dft", "energy_above_hull_meV_per_atom": 63, "magnetic_order": "none"}, "notes_on_the_results": {"notes": ["By Löwdin's projections, Cu's d orbitals hold 9.01 electrons, and dxy + dx²−y² − (dxz + dyz)/2 − dz² is −0.83, with z along the axis of Vzz. These counts move charge from anions to cations, so they compare only between sites with like neighbours, and to about 0.03 electron. A positive imbalance makes Vzz more positive, but uneven p orbitals, which aren't counted, often outweigh it."]}, "run_times": {"this_property": ["r²SCAN single point with electric field gradients (10 atoms, 192 k-points): 9 s on 4 vCPUs (Intel Xeon).", "r²SCAN single point (10 atoms, 192 k-points): 14 s on 4 vCPUs (Intel Xeon).", "Together these used 92 vCPU-seconds."]}}